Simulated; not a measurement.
{"formula": "Li2CaNpF8", "space_group": "C2", "property": "band gap", "method": {"name": "HSE06, without phonons or spin–orbit coupling", "program": "dft", "known_error": "We have no test on such magnets, and in our tests on four magnetic dioxides of actinides HSE06 missed the measured gap by 0.3 eV on average."}, "notes": ["Whether the gap is direct is judged in the zone of the magnetic cell, which is twice as large as the crystal's primitive cell and folds its bands.", "Spin–orbit coupling, which is left out, splits a partly filled f shell, and may change this gap markedly.", "The remaining notes are on the crystal's structure and ground state.", "A partly filled 5f shell has several states in r²SCAN, and a calculation can end in one that is up to 0.1 eV per atom above the lowest, with another gap and another ranking of the magnetic orders.", "The ground state's moments on neptunium are the spins alone, without the orbital moments that spin–orbit coupling brings. The real moments on neptunium, and their order, may be quite different, or they may vanish.", "r²SCAN puts the filled 5f levels of neptunium too high and the empty ones too low, so the real gap may be much wider than r²SCAN's, as it was by 1.5 to 2 eV in our tests of three dioxides.", "r²SCAN can choose the wrong magnetic order, or give one to a crystal that really has none."], "values": {"band_gap_eV": 4.07, "gap_type": "direct", "least_direct_gap_eV": 4.07, "band_gap_with_spin_orbit_eV": null}, "structure": {"cell": {"a": 7.289, "b": 10.95, "c": 5.158, "beta": 134.11}, "sites": [["Li", "2a", 0, 0, 0], ["Li", "2b", 0, 0.2337, 0.5], ["Ca", "2a", 0, 0.4923, 0], ["Np", "2b", 0, 0.7459, 0.5], ["F", "4c", 0.1532, 0.9065, 0.8796], ["F", "4c", 0.1621, 0.3188, 0.3852], ["F", "4c", 0.2235, 0.5783, 0.5612], ["F", "4c", 0.2243, 0.6606, 0.0513]], "relaxed_in": "r²SCAN", "starting_structure": "a calculated one from the Alexandria database"}, "ground_state": {"method": "r²SCAN", "program": "dft", "energy_above_hull_meV_per_atom": 0, "band_gap_eV": 1.73, "band_gap_with_spin_orbit_eV": 1.57, "magnetic_order": "antiferromagnetic"}, "notes_on_the_results": {"notes": ["HSE06 with spin–orbit coupling isn't set up here for magnets. The change that the coupling makes in r²SCAN would leave a gap of 3.91 eV, but what it does to this partly filled shell there needn't hold in HSE06.", "The remaining notes are on the crystal's structure and ground state.", "Against the structure on which the magnetic orders were first compared, the lowest one's relaxation shifts atoms by up to 0.06 Å."]}, "run_times": {"this_property": ["HSE06 single point with band energies, 2 runs (24 atoms, 30 k-points, bands at 7 k-points, spin-polarised): 8.5 to 15 min each on 16 vCPUs.", "PBEsol+U single point, 2 runs (24 atoms, 12 k-points, spin-polarised): 20 to 80 s each on 4 vCPUs (Intel Xeon).", "PBEsol+U search for the lowest filling of the orbitals (24 atoms, 12 k-points, spin-polarised, light settings): 2.0 min on 4 vCPUs (Intel Xeon).", "Together these used 6.4 vCPU-hours."]}}